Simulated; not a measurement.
{"formula": "KScSiS4", "space_group": "P2_1", "property": "electric field gradients and quadrupole couplings", "method": {"name": "r²SCAN", "program": "dft", "known_error": "In our tests on 74 crystals, 83 quadrupole couplings of various elements lay typically 10% from the measured ones, and within 25% four times in five, though small ones can be far off."}, "notes": ["The gradients are for atoms at rest. Vzz is the tensor's principal value of largest size. A coupling is the size of eQVzz/h, for the isotope's tabulated quadrupole moment Q (Stone, IAEA, INDC(NDS)-0833, 2021). A site's number counts its element's sites in the structure's order.", "The remaining notes are on the crystal's structure and ground state.", "The gap in r²SCAN is typically 20 to 30% too narrow, by our tests."], "caution": "Some of these results are doubtful; see the notes after them.", "values": {"sites": {"K": {"Vzz_1e21_V_per_m2": 0.94, "asymmetry": 0.71, "isotope": "39K", "quadrupole_coupling_size_MHz": 1.37, "highest_NQR_line_MHz": 0.741}, "Sc": {"Vzz_1e21_V_per_m2": 2.34, "asymmetry": 0.72, "Vzz_axis": "at 81° to its shortest bond (to S)", "isotope": "45Sc", "quadrupole_coupling_size_MHz": 12.4, "highest_NQR_line_MHz": 2.51}, "Si": {"Vzz_1e21_V_per_m2": 0.97, "asymmetry": 0.97}, "S1": {"Vzz_1e21_V_per_m2": 7.61, "asymmetry": 0.69, "isotope": "33S", "quadrupole_coupling_size_MHz": 12.8, "highest_NQR_line_MHz": 6.88}, "S2": {"Vzz_1e21_V_per_m2": 9.29, "asymmetry": 0.58, "isotope": "33S", "quadrupole_coupling_size_MHz": 15.6, "highest_NQR_line_MHz": 8.22}, "S3": {"Vzz_1e21_V_per_m2": 7.13, "asymmetry": 0.31, "isotope": "33S", "quadrupole_coupling_size_MHz": 12.0, "highest_NQR_line_MHz": 6.07}, "S4": {"Vzz_1e21_V_per_m2": 8.24, "asymmetry": 0.18, "isotope": "33S", "quadrupole_coupling_size_MHz": 13.8, "highest_NQR_line_MHz": 6.95}}}, "structure": {"cell": {"a": 6.176, "b": 6.502, "c": 8.534, "beta": 107.76}, "sites": [["K", "2a", 0.2395, 0, 0.4382], ["Sc", "2a", 0.2695, 0.9819, 0.9518], ["Si", "2a", 0.2764, 0.5179, 0.1667], ["S", "2a", 0.0589, 0.5787, 0.9281], ["S", "2a", 0.0733, 0.5149, 0.3235], ["S", "2a", 0.4751, 0.2535, 0.7896], ["S", "2a", 0.4865, 0.253, 0.1901]], "relaxed_in": "r²SCAN", "starting_structure": "a calculated one from the Open Quantum Materials Database"}, "ground_state": {"method": "r²SCAN", "program": "dft", "energy_above_hull_meV_per_atom": 21, "magnetic_order": "none"}, "notes_on_the_results": {"notes": ["Where the asymmetry is near 1, Vzz's sign and axis say little."]}, "run_times": {"this_property": ["r²SCAN single point with electric field gradients (14 atoms, 120 k-points): 45 s on 4 vCPUs (Intel Xeon)."]}}